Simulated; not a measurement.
{"film": "amorphous In–Ga–Zn oxide (In:Ga:Zn = 1:1:4)", "defect": "one added H", "method": "Plane-wave PAW DFT in VASP 6.6.1, with the potentials In_d, Ga_d_GW, Zn, O and H, at 450 eV, in a periodic amorphous cell of about 72 metal atoms, made self-consistent at the one k-point (¼, ¼, ¼). Each run begins with a rough one in PBEsol, which in a charged cell gives a BRMIX warning, as it starts from neutral atoms. Every run is a single point at a structure that r²SCAN relaxed in our DFT code, in a cell that a learned potential had quenched. A defect's structure is a minimum from a search about one site. It needn't be the lowest there, nor its charge the stable one. The cell has one defect for about 100 O, and a uniform background cancels any charge. Its O are matched to the perfect film's by the least movement, which also names any vacant site, and a distance from the defect is from the nearest of that site and its H. The O K edge is the absorption of X-rays by one O's 1s electron, in the dipole approximation, as the mean of three polarisations. The cell is made self-consistent, without spin, with a whole 1s electron or half of one taken from that O and from the cell, in the meta-GGA r²SCAN or LAK. With that density held, the empty levels are found at four special k-points. A line's energy is its level, plus the cost in total energy of the whole hole in the same functional, plus one constant for each method, which puts crystalline ZnO's highest peak at 537.6 eV, the median of seven published spectra, which span 1.1 eV. Lines are Gaussians, 1 eV wide at half height, and there are no vibrations or excitations of a second electron. Everything is for 528 to 548 eV. The edge is where the cross-section first reaches 0.25 Mb, the mean energy is weighted by it, and a peak is a maximum that stands out by 3% of the highest. An initial-state shift is the depth of r²SCAN's 1s level with no hole, less the mean in the perfect cell. For that, the levels of the half of the atoms that lie furthest from the defect are aligned with the perfect cell's. The O is the hydroxyl's, or at a vacancy the one within 4 Å whose level the vacancy changes most, up or down. It's compared with the O at the same site of the perfect film. A film's spectrum would be the mean over all its O. The initial-state shifts aren't corrected for the charged defect's periodic images or background. In, Ga and Zn count as bonded to O within 2.65, 2.35 and 2.5 Å, and to H within 2.45, 2.2 and 2.25, and H to O within 1.3.", "film's_making": "The film is modelled by 6 cubic, periodic and stoichiometric cells of 156 atoms, with no surface and no hydrogen of their own. A learned potential cooled each from a melt, at 10 K/ps from 1,900 to 700 K, at no pressure. 2 more of this film's cells were dropped for beginning to crystallise. r²SCAN relaxed the cells to zero pressure, though a cube keeps a shear stress of about 1 GPa, and aged them: it put a vacancy (neutral, and +2) or a proton at each O, or a hydride beside each metal atom, relaxed, undid that and relaxed again, and kept any form that was over 0.04 eV lower with no O–O or metal–metal bond. A wider search can still find lower ones. A sputtered or ALD film isn't made so, and its structure may differ.", "known_errors": "At three sites in r²SCAN with a whole hole, a 3×3×3 mesh in place of the four k-points changed the cross-section by 1% on average, and moved the edge and peaks by at most 0.1 eV, though a faint peak can come or go. No larger cell was tried, and no second code has repeated a spectrum.", "lab_check": "Six measured peaks of crystalline β-Ga₂O₃, In₂O₃ and Mg(OH)₂ were compared with our nearest ones. On the scale that we had fixed beforehand, from the highest peaks of ZnO and MgO, r²SCAN's with a whole hole were 1.0 eV off on average, or 30% of the peaks' spacing, which misses our bar of 15%. That matched different peaks of MgO, so after seeing the spectra we set the scale here on ZnO alone. On it the miss is 0.5 eV (15%) with a whole hole in either functional, which is no fresh test. Half a hole does as well on the oxides, but gives no separate first peak in the hydroxide. The heights weren't checked, and we found no measured spectrum of a film like these or of a defect.", "series": "O K edges: added H atoms in amorphous In–Ga–Zn oxide (In:Ga:Zn = 1:1:4)", "cell": {"name": "cell 3, site 113", "atoms_with_no_defect": "In12 Ga12 Zn48 O84", "side_Å": 12.46, "film's_density_g/cm³": 5.7}, "charge": "+1", "hydrogen_is": "a hydroxyl", "atoms_within_4_Å_of_the_defect_or_described_below,_by_their_numbers_in_this_cell,_xyz_in_Å": "H 156: 0.00 0.00 0.00; O 122: -0.04 0.18 -0.97; O 152: 0.61 -0.15 1.70; O 96: -2.08 -0.83 0.44; In 4: 1.82 -0.74 -1.49; Zn 40: -2.00 -0.02 -1.49; Zn 65: -0.29 2.20 -1.22; Zn 24: 0.61 1.75 1.90; In 10: -1.14 -0.87 2.46; O 148: 2.95 0.21 0.03; O 146: 0.41 2.94 0.36; O 80: 1.94 -2.31 -0.07; In 8: 2.48 -1.10 1.71; Zn 26: -1.89 -2.71 0.11; O 127: -1.18 1.75 2.88; O 113: -1.53 1.80 -2.72; O 106: -0.59 -3.09 1.81; O 149: 0.93 -1.85 -3.10; O 135: 1.13 2.47 -2.56; O 153: -3.69 0.91 -0.99; Zn 70: -3.85 -0.10 0.90", "about_this_form": ["The film doesn't go back once this defect is undone, so its changes include a lasting rearrangement."], "O": "atom 122", "is": "a hydroxyl's O", "neighbours_(and_how_many_O_each_metal_has)": "Zn at 2.04 Å (5 O), Zn at 2.05 Å (4 O), In at 2.14 Å (5 O); H at 0.991 Å", "from_the_defect_Å": 0.99, "in_the_perfect_film": "Zn at 1.95 Å (5 O), Zn at 2.02 Å (4 O), Zn at 2.05 Å (4 O), In at 2.09 Å (5 O)", "moved_from_there_Å": 0.14, "initial-state_shift_in_r²SCAN_eV": 0.73, "of_which_the_change_from_the_perfect_film_eV": 1.14, "absorption_in_the_perfect_film": {"cross-section_in_Mb_at_every_0.5_eV_from_528_eV": {"r²SCAN, whole hole": "0.00 0.00 0.00 0.00 0.00 0.02 0.05 0.13 0.28 0.46 0.62 0.70 0.76 0.92 1.13 1.11 0.87 0.74 0.74 0.73 0.70 0.71 0.73 0.65 0.52 0.45 0.44 0.50 0.55 0.49 0.39 0.35 0.36 0.38 0.39 0.36 0.34 0.34 0.34 0.36 0.35", "r²SCAN, half a hole": "0.00 0.00 0.00 0.00 0.02 0.05 0.10 0.19 0.29 0.42 0.53 0.59 0.67 0.91 1.18 1.15 1.02 0.98 0.94 0.86 0.80 0.86 0.91 0.84 0.73 0.61 0.59 0.67 0.67 0.56 0.49 0.46 0.46 0.47 0.46 0.42 0.40 0.39 0.41 0.42 0.39", "LAK, whole hole": "0.00 0.00 0.00 0.00 0.01 0.02 0.06 0.15 0.30 0.47 0.62 0.69 0.78 0.94 1.11 1.05 0.82 0.70 0.70 0.69 0.67 0.68 0.70 0.63 0.51 0.44 0.43 0.49 0.54 0.48 0.38 0.35 0.35 0.37 0.37 0.35 0.34 0.33 0.34 0.35 0.34"}, "peaks_in_eV_(and_Mb)": {"r²SCAN, whole hole": "535.2 (1.16), 542.0 (0.55), 544.8 (0.39)", "r²SCAN, half a hole": "535.2 (1.21), 538.9 (0.91), 541.8 (0.69)", "LAK, whole hole": "535.1 (1.13), 542.0 (0.54)"}, "edge_eV": {"r²SCAN, whole hole": 531.91, "r²SCAN, half a hole": 531.81, "LAK, whole hole": 531.85}, "mean_energy_eV": {"r²SCAN, whole hole": 538.61, "r²SCAN, half a hole": 538.89, "LAK, whole hole": 538.57}}, "absorption_with_the_defect": {"cross-section_in_Mb_at_every_0.5_eV_from_528_eV": {"r²SCAN, whole hole": "0.00 0.00 0.00 0.00 0.00 0.00 0.00 0.00 0.01 0.02 0.06 0.16 0.32 0.50 0.62 0.69 0.84 1.05 1.22 1.24 1.13 1.21 1.33 1.20 0.98 0.82 0.70 0.57 0.51 0.48 0.46 0.44 0.43 0.38 0.32 0.31 0.33 0.36 0.35 0.32 0.33", "r²SCAN, half a hole": "0.00 0.00 0.00 0.00 0.00 0.00 0.00 0.01 0.02 0.05 0.10 0.18 0.30 0.43 0.50 0.58 0.74 0.86 0.85 0.83 0.90 1.04 1.16 1.26 1.32 1.33 1.20 1.04 0.93 0.81 0.70 0.64 0.57 0.48 0.42 0.40 0.43 0.44 0.41 0.39 0.40", "LAK, whole hole": "0.00 0.00 0.00 0.00 0.00 0.00 0.00 0.00 0.00 0.02 0.06 0.14 0.30 0.49 0.62 0.70 0.85 1.05 1.23 1.26 1.13 1.16 1.27 1.17 0.96 0.79 0.68 0.57 0.50 0.48 0.45 0.43 0.42 0.38 0.33 0.31 0.31 0.34 0.34 0.33 0.33"}, "peaks_in_eV_(and_Mb)": {"r²SCAN, whole hole": "537.3 (1.26), 539.0 (1.33)", "r²SCAN, half a hole": "536.6 (0.87), 540.3 (1.34), 546.3 (0.45)", "LAK, whole hole": "537.3 (1.27), 539.0 (1.27)"}, "edge_eV": {"r²SCAN, whole hole": 533.8, "r²SCAN, half a hole": 533.82, "LAK, whole hole": 533.85}, "mean_energy_eV": {"r²SCAN, whole hole": 539.59, "r²SCAN, half a hole": 540.27, "LAK, whole hole": 539.59}}, "change_from_the_perfect_film_eV": {"edge": {"r²SCAN, whole hole": 1.89, "r²SCAN, half a hole": 2.01, "LAK, whole hole": 2.0}, "mean energy": {"r²SCAN, whole hole": 0.98, "r²SCAN, half a hole": 1.38, "LAK, whole hole": 1.02}}, "run_times": ["r²SCAN ground state, with core levels and field gradients, in VASP, 2 runs (156 to 157 atoms): 456 to 606 s each on 16 vCPUs (AMD EPYC, Intel Xeon).", "r²SCAN single point with a core hole, and its absorption at that density, in VASP, 2 runs (156 to 157 atoms): 1,384 to 1,551 s each on 16 vCPUs (AMD EPYC, Intel Xeon).", "r²SCAN single point with half a core hole, and its absorption at that density, in VASP, 2 runs (156 to 157 atoms): 1,769 to 1,892 s each on 16 vCPUs (AMD EPYC, Intel Xeon).", "LAK single point with a core hole, and its absorption at that density, in VASP, 2 runs (156 to 157 atoms): 1,402 to 1,516 s each on 16 vCPUs (AMD EPYC, Intel Xeon).", "LAK ground state, with core levels and field gradients, in VASP, 2 runs (156 to 157 atoms): 519 to 704 s each on 16 vCPUs (AMD EPYC, Intel Xeon)."]}